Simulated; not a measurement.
{"material": "amorphous Ti₉₂La₈ oxide", "family": "amorphous high-κ oxides", "design": {"base": "Ti", "second": "La", "second_percent": 8, "third": null, "third_percent": 0, "fourth": null, "fourth_percent": 0, "nitrogen": 0}, "nominal_atomic_percent": {"La": 2.7, "O": 66.22, "Ti": 31.08}, "method": "One cell of this glass, which learned potentials quenched from the melt and DFT then relaxed. One cell's values scatter about the glass's. Springs kept the hot anions from pairing. So fast a quench leaves more disorder than a real glass has, and the composition may really crystallise or unmix. VASP then calculated the cells in r²SCAN+rVV10 at one k-point, without spin. A cell counts as relaxed if no force is over 0.15 eV/Å. A learned potential proposes how the ions follow a strain or a field, and directions in which it slides are pinned. That can leave one cell's modulus a fifth too high. The moduli are Voigt's averages, an upper bound. Neighbours are counted within 1.32 times the cation's usual distance to its three nearest anions, and their means are over the cations. The mean bond length averages each kind of bond's median. The formation energy is from the elements' crystals and molecules, whose runs had their own cutoff and k-meshes, with no correction. The electrons' responses are plain r²SCAN's. The spectrum is of independent electrons on a finer mesh, with the empty bands raised by HSE06's shift. Tauc's line is fitted where α is 30,000 to 200,000 per cm, and no gap is given where it ends well below the cells' lowest transitions. The index is at 633 nm, from ε∞ in a finite field, with that spectrum's dispersion.", "check_against_measurements": {"summary": "Against measurements on dense films and bulk glasses of oxides and oxynitrides, this method's mean error, and its root-mean-square error in a change, were: density 1% low and 5% (45 cases); Young's modulus 18% low and 21% (29 cases); index 1% high and 3% (34 cases); dielectric constant κ 3% low and 37% (76 cases); Tauc gap 13% low and 23% (31 cases, and 1 with no value). Over amorphous materials of all sorts, they were 1% high and 2% for 50 bond lengths, and 1% high and 13% for 53 coordination numbers. No formation energy or thermal conductivity was compared.", "properties": {"density": {"bar": "met", "least_change_taken_as_resolved": "12%"}, "Young's modulus": {"bar": "missed, with an error in a change of 21% (23% among films), against a bar of 11% and 64% for predicting no change", "least_change_taken_as_resolved": "26%"}, "refractive index": {"bar": "missed, with an error in a change of 4.1% among films, against a bar of 3.5% and 19% for predicting no change", "least_change_taken_as_resolved": "7%"}, "dielectric constant κ": {"bar": "missed, with an error in a change of 37% (45% among films), against a bar of 15% and 90% for predicting no change", "least_change_taken_as_resolved": "57%"}, "Tauc gap": {"bar": "missed, with an error in a change of 23%, against a bar of 9% and 39% for predicting no change", "least_change_taken_as_resolved": "26%"}, "mean bond length": {"bar": "missed, with an error in a change of 2.7% among films, against a bar of 2% and 22% for predicting no change", "least_change_taken_as_resolved": "4%"}, "mean coordination number": {"bar": "missed, with an error in a change of 13% (15% among films), against a bar of 10% and 69% for predicting no change", "least_change_taken_as_resolved": "17%"}}}, "atoms_in_the_cell": {"La": 4, "O": 66, "Ti": 30}, "density_g_per_cm3": 4.347, "youngs_modulus_gpa": 128.555, "mean_coordination": 5.941, "mean_bond_length_angstrom": 2.02, "formation_energy_ev_per_atom": -3.381, "bulk_modulus_gpa": 121.019, "shear_modulus_gpa": 48.586, "failures": [], "structure_from_the_learned_potential": {"cubic_cell_side_angstrom": 10.519, "positions_angstrom": {"La": [[3.048, 8.76, 7.196], [4.189, 3.235, 0.358], [4.112, 2.097, 7.009], [8.401, 7.962, 2.482]], "O": [[9.53, 8.723, 0.061], [5.944, 2.07, 2.067], [2.6, 4.778, 1.262], [0.677, 1.544, 8.15], [8.147, 10.352, 1.673], [10.04, 7.278, 4.205], [9.418, 2.229, 5.487], [6.001, 1.289, 5.805], [1.935, 2.121, 10.25], [7.786, 1.661, 0.006], [7.224, 4.832, 7.563], [10.223, 9.764, 3.485], [7.895, 2.542, 7.45], [0.765, 9.414, 8.514], [4.252, 6.649, 0.434], [8.939, 6.609, 9.203], [5.182, 5.272, 5.908], [3.479, 4.91, 3.802], [8.599, 0.088, 8.459], [4.569, 7.034, 3.427], [3.861, 2.427, 4.543], [7.029, 7.437, 6.279], [10.365, 0.837, 0.191], [5.971, 1.559, 8.642], [4.667, 8.943, 1.623], [3.253, 0.377, 8.501], [1.352, 5.533, 5.596], [9.769, 1.976, 2.749], [4.555, 0.332, 3.403], [6.681, 9.439, 10.172], [6.657, 8.929, 3.871], [2.842, 0.339, 5.88], [4.484, 3.984, 8.462], [2.145, 9.821, 0.379], [1.624, 4.428, 9.016], [9.59, 5.733, 2.021], [9.21, 5.784, 6.547], [3.517, 6.327, 7.586], [2.324, 1.394, 2.206], [4.466, 0.799, 0.311], [0.993, 6.807, 7.763], [6.162, 3.582, 4.263], [0.285, 3.614, 0.829], [10.381, 3.675, 7.198], [6.451, 4.154, 10.348], [6.125, 6.796, 8.709], [0.858, 4.311, 3.252], [8.167, 10.238, 5.905], [7.585, 1.163, 3.788], [0.824, 6.634, 10.501], [8.802, 4.37, 4.569], [7.005, 6.88, 0.832], [9.46, 8.144, 7.15], [6.025, 9.842, 7.507], [2.573, 9.514, 3.31], [1.44, 8.269, 5.45], [7.016, 5.948, 3.266], [4.383, 8.778, 9.297], [1.777, 6.961, 2.48], [2.268, 3.477, 6.49], [5.146, 4.807, 2.022], [0.131, 0.238, 5.915], [8.012, 3.662, 1.91], [1.358, 2.154, 4.566], [4.676, 8.808, 5.438], [9.161, 3.69, 9.456]], "Ti": [[2.151, 4.03, 4.555], [7.166, 0.862, 7.199], [0.074, 6.898, 5.884], [2.802, 0.893, 4.196], [1.707, 0.391, 9.474], [9.836, 9.891, 7.308], [8.726, 3.944, 6.396], [3.539, 6.189, 2.062], [7.691, 1.747, 1.909], [9.506, 4.089, 3.003], [5.472, 5.261, 4.093], [7.929, 6.568, 7.706], [10.439, 7.585, 9.303], [5.585, 7.678, 10.281], [5.209, 5.424, 7.694], [2.022, 5.282, 7.44], [6.861, 5.156, 1.502], [0.855, 5.53, 1.422], [0.694, 1.915, 1.428], [8.674, 10.308, 10.467], [9.291, 0.701, 4.383], [0.409, 3.152, 9.282], [0.604, 2.124, 6.314], [4.865, 8.865, 3.52], [1.081, 8.474, 3.695], [5.326, 10.361, 9.393], [3.452, 10.336, 1.506], [7.514, 3.06, 9.323], [6.495, 9.011, 5.829], [5.697, 1.882, 3.995]]}}, "structure_relaxed_by_dft": {"cubic_cell_side_angstrom": 10.519, "positions_angstrom": {"La": [[3.04, 8.732, 7.211], [4.194, 3.25, 0.345], [4.088, 2.064, 7.012], [8.4, 7.964, 2.487]], "O": [[9.522, 8.726, 0.051], [5.933, 2.084, 2.075], [2.612, 4.777, 1.285], [0.702, 1.562, 8.154], [8.156, 10.358, 1.676], [10.05, 7.264, 4.196], [9.413, 2.228, 5.479], [5.998, 1.293, 5.807], [1.927, 2.119, 10.254], [7.784, 1.668, 0.013], [7.23, 4.824, 7.561], [10.223, 9.761, 3.494], [7.909, 2.536, 7.45], [0.757, 9.42, 8.507], [4.259, 6.628, 0.417], [8.978, 6.585, 9.197], [5.212, 5.324, 5.906], [3.491, 4.918, 3.824], [8.598, 0.088, 8.455], [4.587, 7.03, 3.416], [3.85, 2.413, 4.541], [7.044, 7.451, 6.29], [10.364, 0.838, 0.179], [5.977, 1.566, 8.643], [4.649, 8.927, 1.628], [3.247, 0.357, 8.507], [1.352, 5.532, 5.602], [9.763, 1.983, 2.743], [4.545, 0.328, 3.403], [6.678, 9.458, 10.182], [6.646, 8.934, 3.876], [2.802, 0.341, 5.884], [4.481, 3.967, 8.437], [2.142, 9.809, 0.374], [1.633, 4.437, 9.027], [9.606, 5.741, 2.003], [9.215, 5.774, 6.554], [3.534, 6.324, 7.592], [2.31, 1.381, 2.208], [4.463, 0.793, 0.313], [1.009, 6.821, 7.759], [6.161, 3.581, 4.276], [0.292, 3.622, 0.827], [10.382, 3.666, 7.196], [6.444, 4.168, 10.34], [6.147, 6.787, 8.72], [0.864, 4.302, 3.245], [8.158, 10.233, 5.916], [7.581, 1.168, 3.785], [0.859, 6.653, 10.494], [8.798, 4.38, 4.57], [7.016, 6.897, 0.829], [9.454, 8.126, 7.15], [6.009, 9.852, 7.508], [2.568, 9.514, 3.317], [1.423, 8.276, 5.457], [7.029, 5.949, 3.253], [4.394, 8.768, 9.307], [1.779, 6.959, 2.478], [2.267, 3.482, 6.49], [5.152, 4.806, 2.026], [0.114, 0.242, 5.916], [8.013, 3.671, 1.918], [1.344, 2.153, 4.568], [4.668, 8.812, 5.445], [9.156, 3.666, 9.456]], "Ti": [[2.151, 4.035, 4.559], [7.164, 0.868, 7.196], [0.067, 6.886, 5.887], [2.779, 0.889, 4.193], [1.696, 0.378, 9.476], [9.811, 9.878, 7.292], [8.723, 3.942, 6.387], [3.548, 6.202, 2.059], [7.682, 1.759, 1.91], [9.511, 4.103, 3.003], [5.48, 5.26, 4.092], [7.942, 6.573, 7.72], [10.458, 7.604, 9.309], [5.588, 7.679, 10.287], [5.232, 5.414, 7.697], [2.037, 5.287, 7.454], [6.861, 5.166, 1.497], [0.866, 5.532, 1.403], [0.694, 1.916, 1.42], [8.666, 10.319, 10.469], [9.295, 0.722, 4.365], [0.411, 3.16, 9.28], [0.605, 2.119, 6.32], [4.853, 8.868, 3.539], [1.074, 8.462, 3.701], [5.321, 10.365, 9.394], [3.45, 10.325, 1.503], [7.497, 3.066, 9.313], [6.495, 9.017, 5.829], [5.692, 1.876, 3.996]]}}, "run_times": ["melt and quench on the learned potential PET-MAD-S 1.6 (with VASP's single points, to correct its pressure), 6 runs (98 to 101 atoms): 5,655 to 8,826 s each on 4 vCPUs (AMD EPYC, Intel Xeon).", "r²SCAN+rVV10 relaxation in VASP, 6 runs (98 to 101 atoms): 497 to 6,411 s each on 16 vCPUs (AMD EPYC, Intel Xeon).", "r²SCAN response to a field in VASP, 4 runs (98 to 101 atoms): 1,534 to 3,103 s each on 16 vCPUs (AMD EPYC, Intel Xeon).", "r²SCAN+rVV10 force constants in VASP, 4 runs (98 to 101 atoms): 761 to 1,482 s each on 16 vCPUs (AMD EPYC, Intel Xeon).", "r²SCAN+rVV10 elastic constants in VASP, 6 runs (98 to 101 atoms): 1,122 to 4,614 s each on 16 vCPUs (AMD EPYC, Intel Xeon).", "HSE06 levels in VASP, 4 runs (98 to 101 atoms): 233 to 384 s each on 16 vCPUs (AMD EPYC, Intel Xeon).", "r²SCAN optical spectrum in VASP, 4 runs (98 to 101 atoms): 705 to 1,326 s each on 16 vCPUs (AMD EPYC, Intel Xeon)."]}